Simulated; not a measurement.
{"title": "HCl breaking the C–C back bond of (*C)₃CH, on diamond(111), with one H on each top C atom", "sort": "cleavage of a back bond", "process": "chemical etching, by neutral molecules or atoms in a vacuum, with no ions, light or solvent", "equation": "(*C)₃CH + HCl(g) → (*C)₂CHCl + *CH", "notation": "A star marks an atom that is bound to the rest of the solid, a dot a dangling bond, and (g) one molecule or atom in the gas.", "surface": "diamond(111), with one H on each top C atom.", "molecules": ["HCl, hydrogen chloride"], "series": [{"series": "A molecule breaks one of a surface atom's bonds (the proton's relay: none; the surface: diamond(111), with one H on each top C atom; the site: 1; the bond: to *C (a back bond); the atom's end groups: H; the atom's bonds to the solid: 3)", "what_changes": "the etchant", "here": "HCl"}, {"series": "A molecule breaks one of a surface atom's bonds (the etchant: HCl; the proton's relay: none; the atom's end groups: H; the atom's bonds to the solid: 3; the kind of bond: one to the solid)", "what_changes": "the surface and its site, and where an atom has unlike bonds the one that breaks", "here": "diamond(111), with one H on each top C atom; site 1; (*C)₃CH; bond to *C (a back bond)"}], "method": {"slab": "The slab was cut from the bulk crystal, with 3 bilayers and an H-capped back. The lowest bilayer and its H are held. For this record DFT relaxed all but the 48 held atoms of the slab's 128 (C₉₆H₃₂), in a periodic cell of 10.06 by 10.06 Å at 120° (0.88 nm²) that is 22.5 Å high. The cell's sides and the held atoms' places were set beforehand, with our DFT code, another plane-wave PAW code.", "dft": "Plane-wave PAW DFT in VASP 6.6.1, with a cutoff of 500 eV, a 2×2 mesh of k-points shifted from Γ by 0.5 and 0.5 of a step, Gaussian smearing of 0.01 eV and a dipole correction. Each gas is one molecule in a box, at the same cutoff. The PAW datasets are VASP's C_GW_new, Cl_h and H_GW, whose projectors are applied in real space on slabs. Structures were converged on r²SCAN+rVV10's own forces, to 0.03 eV/Å unless a doubt says otherwise, by our optimiser, in which a learned potential only chooses the next point. Each energy is then a single point from a fresh start, with its total moment held at a whole number. Where a closed shell on a slab had orbitals that polarise easily, or a narrow gap, a start with opposed moments was tried too, and a triplet if that won, if the gap was narrow or, in r²SCAN+rVV10, if one atom had filled and empty levels close together. A molecule with a small gap was tried at other total moments. Other methods began from r²SCAN+rVV10's moments, and on a slab kept an open shell's total. The lowest state is given, and that search can miss a lower one. The values in HSE06-D3(BJ), rev-vdW-DF2 and RPBE are such single points on r²SCAN+rVV10's structures, and not those methods' own minima or saddles. RPBE has no dispersion term, so can put a state that dispersion binds, as it does a large adsorbed molecule, far too high. Short launches in RPBE start each run, seed its spins, and print the charges of r²SCAN+rVV10's orbitals, which they then hold still. Their energies and forces, of which VASP can warn, aren't used. HSE06's exact exchange is on VASP's coarser grid (PRECFOCK = Fast), which by an estimate puts about 1% of such cases off by 0.02 to 0.05 eV, or over 10% of a small value.", "search": "Paths were searched with the potential PET-MAD (PET-MAD-S 1.6, learned from r²SCAN without spin), with D3(BJ) added. From 3 choices of reacting atoms it relaxed 80 poses with the bonds half made, tried to climb from 0 of them to saddles, and drove the bonds from 26 other starts, and found 17 paths, repeats included. 2 of the lowest paths were then tried in DFT. The record gives one that runs downhill from the gas if there is one, and otherwise the lowest, preferring those without side reactions. A lower path, or another reaction altogether, may exist. Any barrier between the gas and the path's start wasn't searched for in DFT. Beside those counts, a second search from 20 new starts, with another learned potential, offered DFT one further path. The path that is given came from it. The lowest product was also sought by a second search, from new starts.", "clusters": "A value “on a cluster” is the slab's in HSE06-D3(BJ), plus the named method's less HSE06-D3(BJ)'s on C7H17Cl, which is cut from each structure around the reacting atoms, with H on its 13 cut bonds. A gas is its own cluster. Those runs are PySCF's, all-electron and scalar-relativistic (X2C), with density fitting and no counterpoise correction. The functionals are in x2c-TZVPPall with added diffuse functions, and the VV10 and rVV10 terms are evaluated on densities that were converged without them. CCSD(T) is on restricted Hartree–Fock orbitals in x2c-TZVPPall, with a frozen core, and without the empty natural orbitals that MP2 and HSE06 hardly fill. MP2 adds those orbitals and the step to x2c-QZVPPall with diffuse functions, without extrapolating. Whatever the cluster leaves out, such as most of a molecule's binding by dispersion, stays the hybrid's. In six steps of deposition, ωB97M-V's values on a cluster lay a mean 0.07 eV (6%) from its values on the whole slab in our DFT code, mostly binding more, and 0.19 eV (25%) for one adsorption.", "zero_point_terms": "They are harmonic, from the vibrations of 12 atoms at and around the reacting bonds, with all the others held. DFT's are from central differences of 0.03 Å, which soften the turning of an X–H, so that a free H₂'s or HF's reads up to about 200i cm⁻¹. "}, "known_errors": ["Where 17 saddles from the same search were set against experiments, mostly for small molecules on silicon and metals, r²SCAN+rVV10's energy from the gas was off by 0.38 eV on average (70% of their mean size), and too low in 16. Against seven measured activation energies of eliminations from silanes, halodisilanes and germanes in the gas, r²SCAN+rVV10 with zero-point terms was off by 0.18 eV on average (8%), and missed our mark on the changes between like reactions (0.28 eV off, or about 100% of their mean size). On those molecules ωB97M-V (7%) and CCSD(T) (5%) met our marks. The highest step of one atom's removal didn't predict the measured activation energies of eight whole etches of Si and SiO₂, and missed our mark. Three of those, all by halogens or their atoms, had a stage for which no path to a stable product was found, and the other five were off by 0.8 eV on average (about 80%). These checks, and any counts of repeated searches, are from calculations in our DFT code, another code. The quickest 26 of 28 steps that were searched afresh in both codes had the same sort of outcome, though in one a search found only a part of the path. Their r²SCAN+rVV10 barriers and other energies differed by a mean 0.018 eV (under 2%), and by at most 0.05 eV but for two reaction energies (0.13 and 0.28 eV), whose searches probably found different products. The other 2 weren't compared.", "In a random 44 steps with a whole barrier, a harder search from another seed moved that by a mean 0.04 eV (3%), and lowered no highest saddle by over 0.05 eV, but in two it found only a barrier 0.3 or 0.5 eV (5 or 48%) higher. Of eight with a partial or stray path, it lowered one by 1.05 eV (75% of those barriers' mean). Of 11 with no barrier, it gave a saddle in one. ", "Energies are electronic ones, extrapolated to no smearing, with no zero-point, thermal or entropy terms and no spin–orbit coupling. They hold for this slab and coverage, and the slab's size wasn't varied for this case."], "reacting_bonds": {"mechanism_searched": "The reacting C atom gains Cl, and the C atom from which it parts gains H.", "site_and_mechanism": "directly", "bonds_to_form": ["C81–Cl129", "C80–H130"], "bonds_to_break": ["Cl129–H130", "C81–C80"]}, "outcome": "No stable product was found. The atoms were dragged into the product's bonding, and fell out of it when they were let go.", "values": [{"quantity": "barrier", "definition": "No saddle was found, in r²SCAN+rVV10. The other methods didn't test that.", "eV": null}, {"quantity": "adsorption energy", "definition": "The energy of the path's start less that of the reactants apart. It's negative where the gas binds, before it reacts. Only places near the reacting sites were searched.", "eV": {"r²SCAN+rVV10": -0.15, "CCSD(T) on a cluster": -0.14, "HSE06-D3(BJ)": -0.16, "rev-vdW-DF2": -0.13, "RPBE": 0.04, "ωB97M-V on a cluster": -0.14}, "agreement": "The slab's 3 methods with dispersion agree on the sign, and span 0.03 eV, or 20% of r²SCAN+rVV10's value. RPBE, without dispersion, has the opposite sign to r²SCAN+rVV10.", "zero_point_term_to_add_eV": {"r²SCAN+rVV10": 0.0}}], "states": {"about": "All of these are r²SCAN+rVV10's, unless a key names another method. An atom's number is its place in the cell, and a bonded neighbour is any atom within about 1.3 times the sum of the covalent radii, which at a saddle can be a mere contact. Energies count from the surface before the step, with any arriving gas far away. Stiff vibrations are the harmonic ones above 1300 cm⁻¹, of the atoms around the reacting bonds alone. A slab's gap and edges are those of the whole thin slab at its k-points, surface states and underside included, so they aren't the material's own. Those points omit Γ, so they can overstate even the slab's gap, and serve only to compare states. Where a molecule has no bound empty level, its LUMO is a state of its box. The dipole is the whole cell's, and is positive where its positive end is on top. Bader's charges are from VASP's smooth valence density, in basins that critic2 found, and in tests lay up to 0.23 e from those of our DFT code (about 6% of Si's, and 10% of H's). ", "in_order": [{"state": "the surface before the step", "is": "a minimum", "lengths_Å": {"C81–C80": 1.53}, "stiff_vibrations_per_cm": [1305, 1318, 1353, 2921, 2921, 2930], "bonded_neighbours_Å": {"C80": "C81 1.53, C96 1.53, C84 1.53, C52 1.55", "C81": "H113 1.11, C80 1.53, C65 1.53, C77 1.53"}, "bader_charges_e": {"C80": 0.01, "C81": 0.02}, "gap_eV": {"r²SCAN+rVV10": 3.38, "HSE06-D3(BJ)": 3.75}, "band_edges_from_the_vacuum_eV": {"r²SCAN+rVV10": {"highest_filled": -3.98, "lowest_empty": -0.59}, "HSE06-D3(BJ)": {"highest_filled": -4.41, "lowest_empty": -0.66}}, "dipole_e_Å": -0.03}, {"state": "the arriving gas", "is": "a molecule of HCl", "lengths_Å": {"Cl129–H130": 1.28}, "stiff_vibrations_per_cm": [2979], "bonded_neighbours_Å": {"Cl129": "H130 1.28", "H130": "Cl129 1.28"}, "bader_charges_e": {"Cl129": -0.3, "H130": 0.3}, "homo_lumo_gap_eV": {"r²SCAN+rVV10": 7.79, "HSE06-D3(BJ)": 8.3}}, {"state": "the path's start", "is": "a minimum", "energy_eV": -0.15, "lengths_Å": {"C81–Cl129": 4.27, "C80–H130": 3.31, "Cl129–H130": 1.28, "C81–C80": 1.53}, "stiff_vibrations_per_cm": [1302, 1304, 1348, 2853, 2906, 2925, 2933], "bonded_neighbours_Å": {"C80": "C81 1.53, C96 1.53, C84 1.53, C52 1.55", "C81": "H113 1.11, C65 1.53, C77 1.53, C80 1.53", "Cl129": "H130 1.28", "H130": "Cl129 1.28"}, "bader_charges_e": {"C80": 0.01, "C81": 0.02, "Cl129": -0.32, "H130": 0.29, "sum over the atoms from the gas": -0.02}, "gap_eV": {"r²SCAN+rVV10": 3.33, "HSE06-D3(BJ)": 3.77}, "dipole_e_Å": -0.24}, {"state": "the path's end", "is": "no minimum, but the point to which the atoms were dragged", "energy_eV": 5.23, "lengths_Å": {"C81–Cl129": 2.07, "C80–H130": 1.04, "Cl129–H130": 2.43, "C81–C80": 2.48}}]}, "structures": {"about": "Positions in Å of the reacting groups and the atoms that hold them, with the vacuum along +z. The minima and saddles are r²SCAN+rVV10's. The slab is periodic in its plane, so two bonded atoms may be printed a cell apart.", "the path's start": "C52 1.26 3.63 9.67; C65 2.52 5.81 11.21; C77 0.00 5.81 11.21; C80 1.26 3.63 11.21; C81 1.26 5.08 11.70; C84 2.52 2.90 11.70; C96 0.00 2.90 11.70; H113 1.26 5.10 12.81; Cl129 1.28 3.45 15.65; H130 1.25 4.03 14.50"}, "run_times": ["search for the step's paths with the learned potential PET-MAD and D3(BJ) (130 atoms): 2,685 s on 16 vCPUs (Intel Xeon).", "starts for a second search with the learned potential PET-MAD and D3(BJ) (130 atoms): 345 s on 8 vCPUs (AMD EPYC).", "searches for saddles and their ends with a learned potential, and not DFT (130 atoms): 58 s on one shared H100.", "single points on a second search's paths with the learned potential PET-MAD and D3(BJ) (130 atoms): 36 s on 4 vCPUs (AMD EPYC).", "search for the lowest product with the learned potential PET-MAD and D3(BJ) (130 atoms): 307 s on 16 vCPUs (AMD EPYC).", "first guesses at the step's saddles with the learned potential PET-MAD and D3(BJ) (130 atoms): 253 s on 16 vCPUs (AMD EPYC).", "relaxations with a learned potential, and not DFT (130 atoms): 27 s on one shared H100.", "checks of the proposed structures with the learned potential PET-MAD and D3(BJ) (130 atoms): 23 s on 8 vCPUs (Intel Xeon).", "single points of a molecule or a capped cluster in HSE06-D3(BJ), ωB97M-V, r²SCAN+rVV10, in a triple-zeta basis, in PySCF, 3 runs (2 to 25 atoms): 6 to 162 s each on 8 vCPUs (AMD EPYC, Intel Xeon).", "CCSD(T) of a molecule or a capped cluster in a triple-zeta basis, with MP2 in a quadruple-zeta one, in PySCF, 2 runs (2 to 23 atoms): 8 to 444 s each on 8 vCPUs (AMD EPYC, Intel Xeon).", "CCSD(T) of a molecule or a capped cluster in a triple-zeta basis, with MP2 in a quadruple-zeta one, in PySCF (25 atoms): 347 s on 16 vCPUs (AMD EPYC)."]}